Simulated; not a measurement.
{"formula": "CuNb2O6", "space_group": "C2/m", "property": "Bader charges", "method": {"name": "r²SCAN+U (U = 3 eV on Cu), with Bader's analysis of the density", "program": "our DFT code", "known_error": "In our tests on over 100 crystals, our DFT code's and VASP's mean charges of an element differed by 0.01 e in the median, and by about 0.3 e at most, in perchlorates, where our DFT code's match a calculation with all the electrons."}, "notes": ["Sites are numbered by element in the order of the structure's list, and are given only where an element's atoms differ by 0.05 e or more.", "A Bader charge is not an oxidation state: in a salt it's usually smaller, and in an alloy it also counts how the atoms share the space.", "Our own script averages the atoms' charges, and gives any maximum of the density on a bond between two like atoms of a non-metal or metalloid to those atoms.", "The remaining notes are on the crystal's structure and ground state.", "In our tests on ten oxides and oxychlorides of divalent Cu, the gap in r²SCAN with a U missed measured ones by 0.4 eV on average, and was from 1.0 too narrow to 0.4 too wide.", "r²SCAN+U can choose the wrong magnetic order, or give one to a crystal that really has none."], "structure": {"cell": {"a": 9.786, "b": 3.78, "c": 6.421, "beta": 113.42}, "sites": [["Cu", "2a", 0, 0, 0], ["Nb", "4i", 0.1844, 0, 0.6529], ["O", "4i", 0.0131, 0, 0.7142], ["O", "4i", 0.3044, 0, 0.4294], ["O", "4i", 0.3453, 0, 0.9136]], "relaxed_in": "r²SCAN+U (U = 3 eV on Cu)", "starting_structure": "a calculated one from the Open Quantum Materials Database"}, "values": {"mean_charges_e": {"Cu": 1.33, "Nb": 2.82, "O": -1.16}, "charges_of_unlike_sites_e": {"O1": -1.17, "O2": -1.24, "O3": -1.07}, "mean_basin_volumes_Å3": {"Cu": 10.0, "Nb": 9.5, "O": 13.3}}, "ground_state": {"method": "r²SCAN+U", "program": "our DFT code", "energy_above_hull_meV_per_atom": 48, "magnetic_order": "antiferromagnetic"}, "notes_on_the_results": {"notes": ["The remaining notes are on the crystal's structure and ground state.", "The crystal lies 48 meV per atom above another structure of this formula, a measured one (COD 1006090) in space group P2_1/c."]}, "run_times": {"this_property": ["Our DFT code, r²SCAN+U single point with Bader charges (18 atoms, 200 k-points, spin-polarised): 21 s on 16 vCPUs (AMD EPYC)."]}}